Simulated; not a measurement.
{"formula": "C12H18Dy2N2NiO20", "space_group": "P-1", "property": "band gap", "method": {"name": "HSE06, without phonons or spin–orbit coupling", "program": "our DFT code", "known_error": "In our tests on 44 magnetic insulators of 3d metals, HSE06 missed the measured gap, mostly an edge of absorption, by 0.7 eV on average, and was usually too wide."}, "notes": ["Real 4f levels can lie within the gap, and absorb light below it.", "Excitations within a partly filled d shell can absorb light far below this gap.", "Coordinates of k are in the reciprocal axes of the conventional cell.", "The remaining notes are on the crystal's structure and ground state.", "Dy is calculated as trivalent, with its 4f electrons held in the core, so their moment and levels are left out. Its PAW file is pslibrary's, regenerated with an added f projector that was set by agreement with VASP.", "r²SCAN+U+rVV10 can choose the wrong magnetic order, or give one to a crystal that really has none."], "caution": "The crystal's structure or ground state is in some doubt; see the notes after the results.", "structure": {"cell": {"a": 7.282, "b": 8.289, "c": 9.703, "alpha": 80.05, "beta": 84.28, "gamma": 84.54}, "sites": [["N", "2i", 0.098, 0.056, 0.1779], ["H", "2i", 0.0102, 0.9843, 0.3949], ["H", "2i", 0.1184, 0.1764, 0.1725], ["H", "2i", 0.1508, 0.8851, 0.7057], ["H", "2i", 0.1597, 0.3556, 0.3186], ["H", "2i", 0.2505, 0.2496, 0.4478], ["H", "2i", 0.2728, 0.8717, 0.2942], ["H", "2i", 0.3829, 0.0446, 0.2074], ["H", "2i", 0.3837, 0.7183, 0.8788], ["H", "2i", 0.4567, 0.3213, 0.2404], ["Dy", "2i", 0.3131, 0.4017, 0.7894], ["Ni", "1a", 0, 0, 0], ["C", "2i", 0.0453, 0.9881, 0.708], ["C", "2i", 0.0584, 0.4614, 0.0612], ["C", "2i", 0.139, 0.1348, 0.7316], ["C", "2i", 0.2784, 0.9623, 0.1977], ["C", "2i", 0.348, 0.8676, 0.0807], ["C", "2i", 0.4083, 0.5474, 0.4757], ["O", "2i", 0.0204, 0.5446, 0.8164], ["O", "2i", 0.106, 0.1828, 0.8504], ["O", "2i", 0.2202, 0.4078, 0.0299], ["O", "2i", 0.2474, 0.8622, -0.0169], ["O", "2i", 0.2486, 0.2073, 0.6388], ["O", "2i", 0.2575, 0.271, 0.3455], ["O", "2i", 0.2745, 0.5533, 0.5665], ["O", "2i", 0.4102, 0.6109, 0.3484], ["O", "2i", 0.4247, 0.6458, 0.8104], ["O", "2i", 0.5077, 0.7963, 0.086]], "relaxed_in": "r²SCAN+U+rVV10 (U = 2.4 eV on Ni)", "starting_structure": "a measured one from the Crystallography Open Database"}, "values": {"band_gap_eV": 4.55, "gap_type": "direct", "valence_top_at": "zone-boundary point k = (0.5, 0, 0.5)", "conduction_bottom_at": "zone-boundary point k = (0.5, 0, 0.5)", "least_direct_gap_eV": 4.55, "sizes_of_the_largest_moments_within_atomic_spheres_μB": {"Ni": 1.7}}, "ground_state": {"method": "r²SCAN+U+rVV10", "program": "our DFT code", "energy_above_hull_meV_per_atom": 108, "band_gap_eV": 3.3, "magnetic_order_without_4f_moments": "ferromagnetic", "kind_of_order_is_decided_in_this_method": false}, "notes_on_the_results": {"notes": ["Both edges belong to the majority spin.", "The conduction bands are as low at the zone-boundary point k = (0.5, 0.5, 0.5), to within 0.01 eV.", "The remaining notes are on the crystal's structure and ground state.", "The magnetic order is undecided, since the lowest states are too close to rank with confidence. The spins lie 7.3 Å or more apart and hardly couple, so they would be paramagnetic at all but the lowest temperatures."]}, "run_times": {"this_property": ["Our DFT code, HSE06 single point with band energies (55 atoms, 12 k-points, bands at 6 k-points, spin-polarised): 18 min on 16 vCPUs (AMD EPYC)."]}}